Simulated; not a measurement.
{"formula": "Na2CeSbS4", "space_group": "P2/m", "property": "altermagnetism and spin splitting", "method": {"name": "r²SCAN", "program": "dft", "known_error": "Its classing of a given order agreed with a second analysis for all 137 antiferromagnets in our tests, so it is as sure as the calculated order and structure."}, "notes": ["These values belong to the calculated collinear order, which may well not be the real one, and another order would have others.", "The values leave out spin–orbit coupling.", "The remaining notes are on the crystal's structure and ground state.", "r²SCAN leaves the 4f electron of trivalent Ce at the Fermi level, which can make an insulator a metal. A partly filled 4f shell has several states in r²SCAN, and a calculation can end in one that is up to 0.1 eV per atom above the lowest.", "Beside the open 4f shell of trivalent Ce, Eu or Yb, the gap in r²SCAN usually opens at the 4f levels, and was 4 to 8 times too narrow in our tests on five oxides.", "r²SCAN can choose the wrong magnetic order, or give one to a crystal that really has none."], "caution": "The crystal's structure or ground state is in some doubt; see the notes after the results.", "structure": {"cell": {"a": 7.037, "b": 4.072, "c": 7.071, "beta": 109.45}, "sites": [["Na", "1a", 0, 0, 0], ["Na", "1f", 0, 0.5, 0.5], ["Ce", "1e", 0.5, 0.5, 0], ["Sb", "1g", 0.5, 0, 0.5], ["S", "2m", 0.2658, 0, 0.747], ["S", "2n", 0.2675, 0.5, 0.2624]], "relaxed_in": "r²SCAN", "starting_structure": "a calculated one from the Alexandria database"}, "values": {"is_altermagnet": false, "largest_spin_moment_within_a_sphere_μB": 0.99}, "ground_state": {"method": "r²SCAN", "program": "dft", "energy_above_hull_meV_per_atom": 33, "magnetic_order": "antiferromagnetic", "kind_of_order_is_decided_in_this_method": false}, "notes_on_the_results": {"notes": ["In the calculated order, spins are opposed in all of the Ce–Ce pairs at 4.07 Å. The real crystal's pattern can be another.", "It isn't an altermagnet, since a translation takes one spin's atoms to the other's, which makes the two spins' bands the same at every k-point. None of the orders that were searched is one.", "The remaining notes are on the crystal's structure and ground state.", "The magnetic order is undecided, since the lowest states are too close to rank with confidence.", "The gap depends on the order: in r²SCAN and on the same k-points, another state, with a net moment of 1.0 μB per formula unit, has a gap that is 0.06 eV narrower."]}}